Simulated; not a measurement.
{"defect": "interstitial H", "place": "0.9 Å into the amorphous In₂O₃ from interface 1, amorphous In₂O₃ under amorphous HfO₂", "stack": "amorphous HfO₂ on amorphous In₂O₃", "series": ["interstitial H in a stack of amorphous HfO₂ on amorphous In₂O₃, by its depth at interface 1, amorphous In₂O₃ under amorphous HfO₂"], "model": "The clean cell has 250 atoms and is 11.0 × 11.0 Å in the plane. It repeats 14 Å of amorphous In₂O₃ and 12 Å of amorphous HfO₂, with no vacuum. The periodic stack has 14 Å of amorphous In₂O₃ and 12 Å of amorphous HfO₂, with two abrupt interfaces and no hydrogen. Both glasses were melted and quenched together, with walls to keep their cations from mixing, on the learned potential NEP89, and then annealed on the learned potential PET-MAD, while a restraint kept the layers from polarising along the normal. This one was chosen from 8 that r²SCAN relaxed, by their energies, gaps, built-in fields and odd coordinations. r²SCAN aged it by keeping whichever of 420 local disturbances lowered it without ordering the glass further, and relaxed its atoms and its period at a fixed area. It is one model of many possible local structures.", "method": "Plane-wave PAW DFT in our DFT code, with waves that fade out about a cutoff of 510 eV and end at 561, the one k-point (¼, ¼, ¼) and 0.01 eV of Gaussian smearing. The meta-GGA r²SCAN and the screened hybrid HSE06 each relaxed all the atoms, at a fixed lattice. The learned potential PET-MAD, which knows no charge, relaxed 70 starts near this site and proposed 29 forms. Rough neutral single points, and then the relaxed states' orbitals, suggested which charges could be stable with the Fermi level between about -0.3 and 3.6 eV on HSE06's scale below. No charge past ±4 was tried, nor past ±2 in a cell that differs from the clean one only by an O atom or an added H. r²SCAN relaxed the likeliest forms, and some that were built by rule, with the charge +1, 0, −1 or −2. In each charge that it held, it also relaxed any new form among the lowest two that another learned potential found from those forms and 32 or more distortions. That search had two rounds, whose starts and forms are counted together, repeats included. The second had more and other distortions, and handed up to twice as many forms to r²SCAN. HSE06 relaxed the lowest of them and further starts, with the charge +1, 0 or −1. Each charge's lowest state was then solved again, in every functional, with a free spin and a search for lower electronic states. A charge counts only if it stays at the defect. Its periodic images are removed by this study's own solution of Komsa and Pasquarello's model, with a Gaussian charge and a fitted dipole between layers of calculated permittivity, lined up at the far atoms. As a check, HSE06 relaxed each state again in a cell of twice the area, without that search. A layer's band edges are calculated apart, in the same functional on a k-mesh, and lined up by the potential at its inner atoms. They are the bulk material's, and lack a thin layer's confinement, though a monolayer's are those of the lone sheet. A crystal's have r²SCAN's shift from spin–orbit coupling, which nothing else has, and a glass's lie in the tails of its bands. No energy has vibrations or temperature.", "known_errors": "Against 10 measured levels of dangling bonds at Si and SiC under SiO₂, HSE06 was 0.58 eV off on average (28% of the gap). That failed our check, as it did no better between like cases than predicting no change. On Si its +1/0 levels were on average 0.31 eV too low (28%), and its 0/−1 levels 0.13 eV too high (12%). On SiC those of a C adatom over a second-layer C, which may not be the measured centre, were 2.01 eV too high (62%). Against 46 measured levels of main-group defects in bulk crystals, placed in the middle of such stacks' channels, HSE06 gave a value for 43, and was 0.13 eV off on average (7% of the gap). That missed our marks, but beat predicting no change between like cases. Against 24 measured levels of transition metals placed likewise, HSE06 was 0.18 eV off on average (13% of the gap). That passed our check. Against 9 measured levels in insulators, which are less surely assigned, HSE06 gave a value for 7, and was 0.54 eV off on average (8% of the insulator's calculated gap), mostly too low. That missed our marks, but beat predicting no change between like cases. Against 36 measured valence offsets at insulators, HSE06 was 0.73 eV off on average (36% of their size), mostly too low. That missed our marks, but beat predicting no change between like cases. HSE06's isotropic hyperfine couplings were a median of 22% from 9 measured ones. That missed our marks, but beat predicting no change between like cases. A 4×4 k-mesh moved r²SCAN's formation energies of seven defects by up to 0.03 eV (about 1%) in a stack on Si that is 12 Å wide, and a Si vacancy's by 0.18 eV (about 5%) in one of 11 Å. The search for forms had one round unless the method says two, and it can miss a lower one, above all in a glass. After one round, a harder search put some charge over 0.1 eV lower in r²SCAN in 18 of 70 random defects, by 0.55 eV on average (19% of those formation energies) and up to 1.3. After two, a third round did so in 8 of 50 others, by 0.47 eV on average (23% of those formation energies) and up to 1.0. A state with fewer than two unpaired electrons had our DFT code's light search for lower electronic states, and its standard one lowered none of 180 such states. In 139 defects, VASP's r²SCAN levels on the same structures differed by 0.02 eV on average (0.8% of the first layer's HSE06 gap).", "notes": ["In charge −1 it lies 2.9 Å into the amorphous In₂O₃ from interface 1, amorphous In₂O₃ under amorphous HfO₂.", "At a level outside the gap of amorphous In₂O₃, one of the two charges would in time give its carrier to those bands. It stays at the defect here, since this thin cell's gap is wider or its own atoms hold it."], "conventions": "Edges, levels and orbitals count from each functional's own valence edge of amorphous In₂O₃, where that layer comes nearest to the defect. A formation energy has the Fermi level there, and exchanges atoms with H₂ molecules. Atoms keep their numbers in the clean stack. The near atoms' places count from the defect's centre, with z across the layers. Each is at its periodic image nearest that, so a bond may cross the cell's edge. An IAO charge is an atom's charge in our DFT code's intrinsic atomic orbitals. A distortion includes any shift of whole layers against each other, which so small a cell can exaggerate.", "band_edges_eV": {"HSE06": {"amorphous In₂O₃": {"valence": 0.0, "conduction": 2.04}, "amorphous HfO₂": {"valence": -0.28, "conduction": 5.27}}, "HISS": {"amorphous In₂O₃": {"valence": 0.0, "conduction": 2.96}, "amorphous HfO₂": {"valence": -0.31, "conduction": 6.05}}, "TASK": {"amorphous In₂O₃": {"valence": 0.0, "conduction": 2.02}, "amorphous HfO₂": {"valence": -0.28, "conduction": 5.03}}, "r²SCAN": {"amorphous In₂O₃": {"valence": 0.0, "conduction": 1.12}, "amorphous HfO₂": {"valence": -0.28, "conduction": 4.16}}}, "lowest held charges as the Fermi level rises through the gap of amorphous In₂O₃": {"HSE06": ["+1"], "HISS": ["+1"], "TASK": ["+1"], "r²SCAN": ["+1"]}, "charge_transition_levels": [{"charges": "+1/−1", "eV": {"HSE06": 3.63, "HISS": 4.19, "TASK": 2.87, "r²SCAN": 2.79}, "against amorphous In₂O₃": {"over the conduction edge": ["HSE06", "HISS", "TASK", "r²SCAN"]}, "in_HSE06": {"both_charges_can_be_the_lowest": true, "mass_weighted_distortion_angstrom_root_u": 17.3, "note": "The two charges differ in their bonds, so the distortion and any relaxation energy include that rebonding, which may have a barrier.", "from the edges of amorphous In₂O₃, eV": {"over_valence": 3.63, "under_conduction": -1.59}, "from the edges of amorphous HfO₂, eV": {"over_valence": 3.91, "under_conduction": 1.65}, "eV in a cell of twice the area": 3.54}}], "charge_states": [{"charge": "+1", "formation_energy_eV": {"HSE06": -3.5, "HISS": -4.16, "r²SCAN": -2.63}, "in_HSE06": {"net_spin_moment_mu_B": 0, "atoms": [{"atom": "H251", "bonds_angstrom": {"O202": 0.97}, "iao_charge": 0.39}, {"atom": "In2", "bonds_angstrom": {"O54": 2.103, "O67": 2.124, "O223": 2.14, "O73": 2.253, "O216": 2.334, "O122": 2.334}, "iao_charge": 1.26, "iao_charge_in_the_clean_stack": 1.25}, {"atom": "O79", "bonds_angstrom": {"In8": 2.095, "In48": 2.113, "In4": 2.151}, "bond_angles_degrees": [99.1, 103.8, 128.6], "iao_charge": -0.82, "iao_charge_in_the_clean_stack": -0.79}, {"atom": "In8", "bonds_angstrom": {"O57": 2.076, "O79": 2.095, "O112": 2.182, "O96": 2.309, "O64": 2.313}, "iao_charge": 1.24, "iao_charge_in_the_clean_stack": 1.21}, {"atom": "O115", "bonds_angstrom": {"In18": 2.151, "In7": 2.233, "In1": 2.26}, "bond_angles_degrees": [94.4, 114.2, 134.7], "iao_charge": -0.81, "iao_charge_in_the_clean_stack": -0.81}, {"atom": "O239", "bonds_angstrom": {"In11": 2.059, "In5": 2.122, "In44": 2.148}, "bond_angles_degrees": [95.2, 119.6, 122.3], "iao_charge": -0.84, "iao_charge_in_the_clean_stack": -0.82}, {"atom": "In46", "bonds_angstrom": {"O120": 2.05, "O97": 2.062, "O57": 2.108, "O226": 2.117, "O64": 2.118}, "iao_charge": 1.24, "iao_charge_in_the_clean_stack": 1.23}, {"atom": "O225", "bonds_angstrom": {"In21": 2.11, "In17": 2.202, "In1": 2.296, "In38": 2.401}, "bond_angles_degrees": [85.3, 88.3, 92.8, 111.6, 122.4, 157.1], "iao_charge": -0.83, "iao_charge_in_the_clean_stack": -0.82}], "new_bonds_angstrom": {"In2–O216": 2.33, "In8–O64": 2.31, "In17–O57": 2.49, "In38–O225": 2.4, "O202–H251": 0.97}, "broken_bonds_angstrom": {"In2–O79": 3.01, "In8–O115": 2.54, "In8–O239": 3.14, "In46–O225": 3.34}, "largest_move_of_a_host_atom_angstrom": {"within 5 Å": 0.24, "beyond": 0.67}, "included_correction_for_periodic_images_eV": 0.0, "near_atoms_angstrom": {"H251": [0.0, 0.0, 0.0], "O202": [0.42, -0.53, -0.69], "O116": [0.9, 1.51, 0.9], "O68": [0.61, -1.52, 1.84], "In18": [2.17, 0.87, -0.81], "O89": [-1.68, 1.84, -0.13], "In5": [-0.81, -0.99, -2.35], "In24": [0.96, -2.65, -0.04], "Hf153": [1.68, 0.35, 2.42], "O191": [-2.61, -0.75, 1.34], "Hf142": [-0.83, 2.48, 1.57], "O60": [2.96, -0.3, 0.79], "O231": [-0.35, 0.76, 3.03], "O173": [-2.74, -0.61, -1.85], "In38": [-3.33, 0.62, -0.16], "Hf145": [-1.36, -1.19, 2.94], "O239": [0.16, 0.52, -3.48], "O112": [1.64, 2.52, -1.96], "In44": [-0.22, 2.59, -3.04], "O115": [3.11, 0.1, -2.58], "In7": [2.36, -1.9, -3.23], "In21": [-2.54, 3.59, -1.26], "O225": [-4.33, 2.48, -1.3], "In8": [2.74, 2.28, -3.84], "In11": [-0.27, -0.31, -5.32], "In1": [5.14, 0.95, -2.08], "O96": [0.89, 3.42, -4.62], "O57": [4.41, 2.78, -2.71], "In17": [4.99, 3.62, -0.44], "O79": [3.54, 1.38, -5.55], "O223": [0.37, 0.69, -7.02], "O64": [3.53, 4.24, -4.77], "In4": [5.04, -0.16, -5.68], "O120": [5.32, 5.29, -1.84], "O97": [-4.79, 3.23, -5.14], "In46": [5.34, 4.4, -3.68], "In2": [1.82, 1.96, -7.95], "In48": [4.48, 3.07, -6.4], "O226": [-4.77, -5.08, -4.87], "O73": [0.02, 3.31, -7.86], "O67": [2.89, 3.75, -7.57], "O54": [1.92, 0.23, -9.14], "O122": [4.1, 1.68, -8.34], "O216": [1.89, 2.89, -10.09]}}, "change of HSE06's formation energy in a cell of twice the area, eV": 0.11, "higher_forms_without_the_electronic_search": {"HSE06": [{"eV_higher": 0.05, "net_spin_moment_mu_B": 0, "new_bonds_angstrom": {"In2–O216": 2.3, "In8–O64": 2.28, "In13–O174": 2.28, "In17–O57": 2.35, "In38–O225": 2.31, "In48–O122": 2.36, "O89–H251": 0.99}, "broken_bonds_angstrom": {"In2–O79": 3.07, "In8–O115": 2.52, "In8–O239": 3.1, "In17–O126": 2.76, "In21–O89": 2.67, "In24–O174": 2.86, "In46–O225": 3.46, "O129–Hf147": 3.13}}], "r²SCAN": [{"eV_higher": 0.11, "net_spin_moment_mu_B": 0, "new_bonds_angstrom": {"In2–O216": 2.33, "In8–O64": 2.33, "In13–O174": 2.35, "In17–O57": 2.37, "In38–O225": 2.3, "In48–O122": 2.4, "O89–H251": 1.0}, "broken_bonds_angstrom": {"In2–O79": 2.96, "In8–O239": 3.06, "In17–O126": 2.75, "In21–O89": 2.67, "In24–O174": 2.71, "In46–O225": 3.45, "O129–Hf147": 3.02}}, {"eV_higher": 0.42, "net_spin_moment_mu_B": 0, "new_bonds_angstrom": {"In13–O174": 2.3, "O116–H251": 1.02}, "broken_bonds_angstrom": {"In13–O90": 2.66}}, {"eV_higher": 0.54, "net_spin_moment_mu_B": 0, "new_bonds_angstrom": {"In2–O216": 2.38, "In8–O64": 2.37, "In13–O174": 2.46, "In38–O225": 2.32, "In48–O122": 2.43, "O68–H251": 1.06}, "broken_bonds_angstrom": {"In2–O79": 2.9, "In8–O239": 3.12, "In24–O68": 2.72, "In46–O225": 3.34}}, {"eV_higher": 0.58, "net_spin_moment_mu_B": 0, "new_bonds_angstrom": {"In2–O216": 2.43, "In38–O225": 2.29, "O191–H251": 0.97}, "broken_bonds_angstrom": {"In2–O79": 2.75, "In46–O225": 3.19}}]}}, {"charge": "−1", "formation_energy_eV": {"HSE06": 3.75, "HISS": 4.21, "r²SCAN": 2.95}, "in_HSE06": {"net_spin_moment_mu_B": 0, "atoms": [{"atom": "H251", "bonds_angstrom": {"In5": 1.869}, "iao_charge": -0.22}, {"atom": "In5", "bonds_angstrom": {"H251": 1.869, "O202": 2.048, "O173": 2.086, "O61": 2.113, "O128": 2.235}, "iao_charge": 1.1, "iao_charge_in_the_clean_stack": 1.2}, {"atom": "O239", "bonds_angstrom": {"In11": 2.031, "In8": 2.134, "In44": 2.163}, "bond_angles_degrees": [85.8, 123.1, 124.8], "iao_charge": -0.84, "iao_charge_in_the_clean_stack": -0.82}, {"atom": "In24", "bonds_angstrom": {"O107": 2.075, "O202": 2.116, "O84": 2.149, "O68": 2.166, "O174": 2.275}, "iao_charge": 1.2, "iao_charge_in_the_clean_stack": 1.22}, {"atom": "O61", "bonds_angstrom": {"In5": 2.113, "In7": 2.121, "In12": 2.303}, "bond_angles_degrees": [93.7, 112.7, 149.3], "iao_charge": -0.84, "iao_charge_in_the_clean_stack": -0.83}, {"atom": "In46", "bonds_angstrom": {"O120": 2.048, "O97": 2.065, "O64": 2.108, "O57": 2.124, "O226": 2.178}, "iao_charge": 1.22, "iao_charge_in_the_clean_stack": 1.23}, {"atom": "O225", "bonds_angstrom": {"In21": 2.125, "In17": 2.129, "In1": 2.236}, "bond_angles_degrees": [90.4, 112.5, 155.5], "iao_charge": -0.84, "iao_charge_in_the_clean_stack": -0.82}, {"atom": "O129", "bonds_angstrom": {"Hf169": 2.023, "Hf166": 2.114, "Hf131": 2.184}, "bond_angles_degrees": [104.2, 105.2, 116.9], "iao_charge": -0.77, "iao_charge_in_the_clean_stack": -0.78}], "new_bonds_angstrom": {"In5–H251": 1.87}, "broken_bonds_angstrom": {"In5–O239": 3.3, "In24–O61": 3.08, "In46–O225": 2.96, "O129–Hf147": 2.95}, "largest_move_of_a_host_atom_angstrom": {"within 5 Å": 0.76, "beyond": 0.51}, "localised_orbitals": [{"eV": 0.53, "spin": "both", "filling": 1.0, "share_on_the_near_atoms": 0.82, "largest_shares": {"H251": 0.3, "O61": 0.14, "O173": 0.12, "O220": 0.1}}], "included_correction_for_periodic_images_eV": 0.04, "near_atoms_angstrom": {"O202": [0.44, -0.93, -0.86], "O116": [0.87, 1.55, 0.85], "In18": [1.88, 0.62, -0.87], "O68": [0.66, -1.48, 1.96], "O89": [-1.81, 1.87, -0.1], "In24": [1.03, -2.67, 0.19], "In5": [-1.0, -1.65, -2.13], "Hf153": [1.66, 0.42, 2.36], "O60": [2.95, -0.31, 0.73], "Hf142": [-0.84, 2.5, 1.55], "O191": [-2.63, -0.83, 1.34], "O231": [-0.36, 0.79, 3.02], "In38": [-3.29, 0.48, -0.18], "O173": [-2.73, -0.5, -1.95], "Hf145": [-1.36, -1.2, 2.95], "O239": [0.57, 0.76, -3.74], "O84": [2.72, -2.64, -1.14], "In44": [-0.16, 2.69, -3.11], "O61": [0.48, -2.99, -2.83], "O107": [-0.4, -4.15, -0.06], "H251": [-2.08, -3.17, -2.04], "In7": [2.32, -2.03, -3.26], "In21": [-2.57, 3.48, -1.31], "O174": [2.52, -3.61, 1.63], "Hf166": [1.9, -2.66, 3.38], "O128": [-1.61, -1.77, -4.27], "In8": [2.48, 1.7, -3.88], "In11": [-0.29, -0.33, -5.22], "In12": [-0.66, -4.86, -2.1], "O225": [-4.49, 2.63, -1.58], "In1": [5.06, 1.02, -2.13], "O57": [4.18, 2.6, -3.15], "In17": [5.01, 3.6, -0.41], "O129": [3.88, -3.08, 3.98], "Hf131": [4.8, -1.11, 4.2], "O120": [5.27, 5.25, -1.85], "O97": [-4.74, 3.22, -5.13], "In46": [5.3, 4.33, -3.68], "O64": [3.75, 4.6, -5.08], "Hf169": [3.71, -4.2, 5.65], "O226": [-4.64, -5.08, -4.72]}}, "change of HSE06's formation energy in a cell of twice the area, eV": -0.06, "higher_forms_without_the_electronic_search": {"r²SCAN": [{"eV_higher": 0.27, "net_spin_moment_mu_B": 0, "new_bonds_angstrom": {"In3–O173": 2.4, "In5–H251": 1.95, "In34–O64": 2.48, "In38–H251": 1.9, "In51–O61": 2.35}, "broken_bonds_angstrom": {"In5–O239": 2.79, "In24–O61": 3.09, "In34–O86": 2.86, "In51–O83": 2.77}}, {"eV_higher": 0.32, "net_spin_moment_mu_B": 0, "new_bonds_angstrom": {"In13–O174": 2.18, "In24–H251": 1.94, "Hf139–H251": 2.24, "Hf145–H251": 2.15}, "broken_bonds_angstrom": {"In13–O90": 3.0, "In24–O174": 2.93, "O98–Hf169": 2.86, "O129–Hf147": 3.1, "Hf166–O197": 2.91}}, {"eV_higher": 0.35, "net_spin_moment_mu_B": 0, "new_bonds_angstrom": {"In5–H251": 1.99, "In20–O173": 2.38, "In38–H251": 2.02}, "broken_bonds_angstrom": {"In20–O117": 2.81}}, {"eV_higher": 0.52, "net_spin_moment_mu_B": 0, "new_bonds_angstrom": {"In5–H251": 1.89, "In7–O202": 2.39, "In13–O174": 2.43, "In24–H251": 1.98}, "broken_bonds_angstrom": {"In5–O239": 3.24, "In24–O174": 2.73, "In46–O225": 3.2, "O129–Hf147": 2.92}}, {"eV_higher": 0.62, "net_spin_moment_mu_B": 0, "new_bonds_angstrom": {"In5–H251": 2.12, "In13–O174": 2.16, "In18–H251": 1.81, "In20–O173": 2.47, "In38–O202": 2.12}, "broken_bonds_angstrom": {"In13–O90": 3.2, "In18–O202": 4.12, "In20–O117": 2.88, "In24–O174": 3.16, "O129–Hf147": 3.04}}, {"eV_higher": 1.04, "net_spin_moment_mu_B": 0, "new_bonds_angstrom": {"Hf142–H251": 1.94, "Hf145–H251": 2.02}, "broken_bonds_angstrom": {"O113–Hf142": 2.85}}, {"eV_higher": 1.72, "net_spin_moment_mu_B": 0, "new_bonds_angstrom": {"In18–H251": 1.86, "In29–O116": 2.23, "In51–O61": 2.27, "Hf139–O250": 2.2, "Hf153–H251": 1.96}, "broken_bonds_angstrom": {"In18–O116": 3.15, "In24–O61": 3.24, "In51–O83": 2.79}}]}}], "charges_tried_and_not_held": {"HSE06": {"0": "an electron lay in the stack's own empty states, wholly or in part"}, "r²SCAN": {"0": "an electron lay in the stack's own empty states, wholly or in part", "−2": "an electron lay in the stack's own empty states, wholly or in part"}}, "agreement_of_the_functionals": {"formation_energies_of_one_sign": "2 of 2"}, "run_times": ["r²SCAN relaxation in our DFT code, 29 runs (250 to 251 atoms): 114 to 1,614 s each on 16 vCPUs (AMD EPYC, AMD EPYC 9755, Intel Xeon).", "search of the defect's forms with the learned potential PET-MAD, 2 runs (251 atoms): 256 to 429 s each on 16 vCPUs (AMD EPYC, Intel Xeon).", "r²SCAN single point with a search for lower states in our DFT code, 3 runs (250 to 251 atoms): 163 to 789 s each on 32 vCPUs (AMD EPYC, Intel Xeon).", "r²SCAN rough single points on the proposed forms in our DFT code, 8 runs (251 atoms): 86 to 700 s each on 16 vCPUs (AMD EPYC, Intel Xeon).", "relaxations with a learned potential, and not DFT, 4 runs (251 atoms): 9 to 16 s each on one shared H100.", "HSE06 relaxation in our DFT code (250 atoms): 29 s on one H200.", "HSE06 single point with a search for lower states in our DFT code (250 atoms): 55 s on one H200.", "HSE06 relaxation in our DFT code, 5 runs (251 atoms): 397 to 4,902 s each on 32 vCPUs (AMD EPYC, Intel Xeon).", "HSE06 single point with a search for lower states in our DFT code, 2 runs (251 atoms): 60 to 61 s each on one H100.", "HISS single point with a search for lower states in our DFT code, 2 runs (251 atoms): 78 to 81 s each on one H100.", "HISS single point with a search for lower states in our DFT code (250 atoms): 83 s on one H200.", "TASK single point with a search for lower states in our DFT code, 2 runs (251 atoms): 18 to 20 s each on one H100.", "TASK single point with a search for lower states in our DFT code (250 atoms): 154 s on 32 vCPUs (AMD EPYC).", "r²SCAN relaxation in our DFT code (250 atoms): 14 s on one H100.", "HSE06 relaxation in our DFT code (500 atoms): 877 s on 60 vCPUs (Intel Xeon).", "HSE06 relaxation in our DFT code, 2 runs (501 atoms): 79 to 80 s each on one H100."]}